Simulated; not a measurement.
{"formula": "SrSiF6", "space_group": "R-3", "property": "spin–orbit splittings at the band edges", "method": {"name": "r²SCAN with spin–orbit coupling", "program": "dft", "known_error": "In our tests on 11 semiconductors with no atom heavier than tellurium, r²SCAN's split-off energies were typically 5% under the measured ones (in Carrier and Wei, arXiv:cond-mat/0403409), while its gaps are usually too narrow, and its spin splittings have had only one test against measurement (Sakano et al., arXiv:1205.3005)."}, "notes": ["The bands, and so the gap, were made self-consistent with spin–orbit coupling, with no atom moved.", "The crystal has an inversion, which with time reversal keeps every level twofold, so no band's spins are split.", "Coordinates of k are in the reciprocal axes of the conventional cell.", "The remaining notes are on the crystal's structure and ground state.", "The gap of a halide in r²SCAN is typically 25 to 35% too narrow, by our tests."], "caution": "The crystal's structure or ground state is in some doubt; see the notes after the results.", "structure": {"cell": {"a": 5.164, "c": 14.247}, "sites": [["Si", "3a", 0, 0, 0], ["Sr", "3b", 0, 0, 0.5], ["F", "18f", -0.0807, 0.306, 0.2645]], "relaxed_in": "r²SCAN", "starting_structure": "a guess, made by putting other elements into a known structure and scaling its cell"}, "values": {"r²SCAN_gap_without_the_coupling_eV": 8.49, "r²SCAN_gap_with_the_coupling_eV": 8.49, "valence_top_at": "near k = (0.48, 0.02, 0.49)", "conduction_bottom_at": "Γ", "valence_spin_splitting_meV": 0, "valence_spin_splitting_coefficient_α_eV_Å": 0, "conduction_spin_splitting_meV": 0, "conduction_spin_splitting_coefficient_α_eV_Å": 0}, "ground_state": {"method": "r²SCAN", "program": "dft", "energy_above_hull_meV_per_atom": 31, "magnetic_order": "none"}, "notes_on_the_results": {"notes": ["Without the coupling, the valence edge at the zone-boundary point k = (0.5, 0, 0.5) has three levels within 186 meV. With it, the second pair of levels there lies 106 meV lower than the first, and the third 190 meV lower. The closest fit to one threefold level has a split-off energy of 33 meV. That doesn't count as a value, since unrelated levels can fit so small an energy by chance.", "Without the coupling, the conduction edge isn't a threefold level that lies clear of the other bands, so it gets no split-off energy.", "The remaining notes are on the crystal's structure and ground state.", "The crystal's relaxation moved far from the starting structure.", "The crystal lies 31 meV per atom above another structure of this formula, one built by analogy with a form of BaSiF₆, in space group R-3m."]}, "run_times": {"this_property": ["r²SCAN+SOC single point with band energies (8 atoms, 98 k-points, with a search for the band edges over many further k-points): 6 s on 16 vCPUs (AMD EPYC)."]}}